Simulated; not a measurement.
{"formula": "CaMg3SiN4", "space_group": "I4_1/a", "property": "point defect", "of": {"defect": "Sm on Ca's site"}, "method": {"name": "HSE06 supercell at one k-point, with the atoms held where r²SCAN left them after a search in PBEsol, and corrected for its size, with the 4f electrons of Sm held in the core, as many as Sm³⁺ has", "program": "VASP 6.6.1, with our DFT code for the band gap and the permittivities, and pydefect 0.10.1 for the correction", "known_error": "This sort of defect wasn't checked systematically, but donors' levels deeper than 0.1 eV were 0.3 eV from measured ones on average, and anion vacancies' 0.5 eV; any level at which the 4f shell of Sm gains or loses an electron is missing, and so is any charge that needs one."}, "notes": ["Charges from +1 to −3 were calculated, in a supercell of 72 atoms whose images lie 10.5 Å apart. There, at one mean-value k-point, away from Γ, VASP relaxed 19 defect structures with PBEsol, and then, with r²SCAN, the best at each charge that the defect held. A relaxation stops, often at its first step in the second functional, once it is predicted to gain under 4 meV more in the first or 8 meV in the second, and that gain is counted. One that runs out of steps may have up to 50 meV left. The size correction (after Kumagai and Oba) uses a static permittivity of 12.6 to 15.0 by axis.", "The 4f electrons of Sm are held in the core, so any band edge, level or trapping that they would bring is left out.", "Only the nearest neighbours are listed, so longer bonds may be left out.", "The remaining notes are on the crystal's structure and ground state.", "The gap in r²SCAN is typically 20 to 30% too narrow, by our tests."], "caution": "Some of these results are doubtful; see the notes after them.", "values": {"host_band_gap_eV": 3.7, "stable_charges": [1, 0], "further_charges_may_be_stable": true, "transition_levels": [{"charges": "+1/0", "above_valence_band_eV": null, "below_conduction_band_eV": null}]}, "structure": {"origin_choice": 2, "cell": {"a": 11.376, "c": 13.413}, "sites": [["Ca", "16f", 0.2255, 0.0148, 0.4037], ["Mg", "16f", 0.0067, 0.3841, 0.3221], ["Mg", "16f", 0.0155, 0.0886, 0.0605], ["Mg", "16f", 0.0294, 0.094, 0.5612], ["Si", "16f", 0.0399, 0.0693, 0.8032], ["N", "16f", 0.0398, 0.3992, 0.9137], ["N", "16f", 0.0539, 0.4289, 0.699], ["N", "16f", 0.0877, 0.4226, 0.1843], ["N", "16f", 0.0992, 0.42, 0.4537]], "relaxed_in": "r²SCAN", "starting_structure": "a measured one from the Crystallography Open Database"}, "ground_state": {"method": "r²SCAN", "program": "our DFT code", "energy_above_hull_meV_per_atom": 0, "magnetic_order": "none"}, "notes_on_the_results": {"notes": ["VASP then ran HSE06 on three of the defect's structures and on the perfect cell, with the atoms held. Those are the states that were stable in r²SCAN or might become so, and the hybrid hasn't tested any other charge. The valence-band top is the perfect cell's highest level, moved by r²SCAN's step from its k-point to the true top, and the gap of 3.7 eV is HSE06's by our DFT code.", "As the Fermi level rises through the gap, the defect's charge goes from +1 to 0. (+1/0) isn't settled: at a charge of 0, the study in r²SCAN, with self-interaction taken out, traps its electron, and the hybrid binds it less than that study does, and by under 0.6 eV if at all, on a structure from that study. It isn't known whether the defect can turn negative.", "Counting from the valence-band top, the study from r²SCAN's energies, in the same gap, has (+1/0) at 3.18 eV. That study's energy at a charge of 0 isn't plain r²SCAN's, whose self-interaction tends to spread a carrier. The trapped electron's energy is taken from its orbital, as calculated in the same structure without that carrier.", "At a charge of +1, it has 6 N at 2.47 to 2.88 Å and 3 Mg at 3.07 to 3.15 Å, where Ca had 6 N at 2.53 to 2.91 Å and 3 Mg at 3.06 to 3.08 Å.", "With self-interaction taken out, the study in r²SCAN traps an electron 0.53 eV from the conduction-band bottom, at a charge of 0. Methods can differ by half an eV or more on such a carrier, even on one structure.", "These further numbers aren't settled. A state at a charge of 0 isn't counted, since a carrier is bound less than in r²SCAN with its self-interaction taken out. If it is counted, then by HSE06's own states, at +1 and 0, (+1/0) lies 0.15 eV below the conduction-band bottom.", "No starting structure put a second electron into the first one's distortion, so a state with two may lie lower than any here, which would deepen its level or add one.", "HSE06 often makes so wide a gap too narrow, by a few tenths of an eV or, in the widest, by over 2 eV, so levels may lie further from one edge or both than is given, and one just inside the true gap may be missed."]}, "run_times": {"this_property": ["Our DFT code, r²SCAN single point (72 atoms, 16 k-points): 9 s on 16 vCPUs (AMD EPYC).", "Our DFT code, HSE06 single point with band energies (72 atoms, 2×2×2 k-mesh, bands at 1 k-point): 2.9 min on 32 vCPUs (AMD EPYC).", "Our DFT code, r²SCAN single point with band energies (72 atoms, 3×3×3 k-mesh, bands at 4 k-points): 15 s on 16 vCPUs (AMD EPYC).", "Our DFT code, r²SCAN DFPT Γ-point phonons, permittivity and Born charges with their ground state (72 atoms, 16 k-points, further k-points of its own for the field's response): 6.1 min on 16 vCPUs (AMD EPYC).", "pydefect, finite-size charge corrections, 26 runs: 2 s each on 4 vCPUs, summing to 52 s.", "Its runs, timed or not, include those on the perfect crystal, and the semilocal search for the defect's structures."]}}